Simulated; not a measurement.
{"formula": "MgTiPdPt", "space_group": "F-43m", "property": "plasma frequency and Fermi velocity", "method": {"name": "r²SCAN", "program": "The DFT code and BoltzTraP2 26.3.1", "known_error": "In our tests on 28 metals, its plasma frequencies missed the measured ones by 13% in the median and were mostly too high, most of all in the magnets Fe and FeSn, at 1.7 and 2.6 times the measured."}, "notes": ["BoltzTraP2 interpolated the bands from 120 irreducible k-points. The sums over the Fermi surface are at 300 K, without spin–orbit coupling. The plasma frequency is Drude's, unscreened. All electrons are taken to have one mean free path λ, which isn't calculated. Correlations that make electrons heavier are left out."], "values": {"plasma_frequency_eV": 4.56, "rms_fermi_velocity_1e5_m_per_s": 4.15, "resistivity_times_mean_free_path_1e-16_ohm_m2": 10.0}, "structure": {"cell": {"a": 6.292}, "sites": [["Mg", "4a", 0, 0, 0], ["Ti", "4b", 0.5, 0.5, 0.5], ["Pd", "4c", 0.25, 0.25, 0.25], ["Pt", "4d", 0.75, 0.75, 0.75]], "relaxed_in": "r²SCAN", "starting_structure": "a calculated one from the Alexandria database"}, "ground_state": {"method": "r²SCAN", "program": "dft", "energy_above_hull_meV_per_atom": 60, "magnetic_order": "none"}, "notes_on_the_results": {"notes": ["On their own k-mesh, these sums have 0.72 states per eV and atom at the Fermi level."]}, "run_times": {"this_property": ["r²SCAN single point with band energies, 3 runs (4 atoms, 9×9×9 k-mesh): from 7 s (bands at 120 k-points) to 11 s (bands at 320 k-points) on 4 vCPUs (AMD EPYC), summing to 26 s.", "BoltzTraP2, band interpolation and Boltzmann transport, 2 runs (4 atoms, 4 bands): 6 s (120 irreducible k-points) and 7 s (56 irreducible k-points) on 4 vCPUs (Intel Xeon).", "Together these used 2.6 vCPU-minutes."]}}